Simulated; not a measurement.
{"formula": "BaAl2Ge0.5Si1.5", "space_group": "I4/mmm", "property": "random alloy", "of": {"alloy": "BaAl2(Ge1-xSix)2", "x": 0.75}, "method": {"name": "r²SCAN on a special quasirandom cell of 60 atoms, at 0 K and without the entropy of mixing", "program": "The DFT code, and icet 4.0 for the arrangement", "known_error": "We have no test on such alloys, and in our tests on eight alloys of two metals, the mixing energy missed the measured or fitted one by 17 meV per atom on average, and by 48 in Cu–Au."}, "notes": ["Neither end member was found to have moments, and the cell was calculated without spin.", "The distances are means over each shared site's 4 nearest atoms.", "The formation energy is relative to bcc Ba, fcc Al, diamond Ge and diamond Si."], "values": {"mixing_energy_meV_per_atom": -0.1, "interaction_parameter_eV_per_shared_site": -0.001, "formation_energy_eV_per_atom": -0.39, "density_g_per_cm3": 3.85, "volume_Å3_per_atom": 23.26, "volume_above_vegards_law_percent": 0.2, "mean_nearest_neighbour_distances_Å": {"Al–Ge": 2.58, "Al–Si": 2.54}}, "structure": {"cell": {"a": 4.143, "c": 13.552}, "sites": [["Ba", "2a", 0, 0, 0], ["Al", "4d", 0, 0.5, 0.25], [{"Ge": 0.25, "Si": 0.75}, "4e", 0, 0, 0.36]], "relaxed_in": "r²SCAN", "starting_structure": "one between the relaxed BaAl2Ge2 and BaAl2Si2, both begun in the structure of BaAl2Ge2, which is a measured one from the Crystallography Open Database"}, "ground_state": {"method": "r²SCAN", "program": "dft", "energy_above_hull_meV_per_atom": 11}, "notes_on_the_results": {"notes": ["Among measured and predicted phases the hull is of BaAl2Si2 (Pnma) and BaAl2Ge2 (Pnma), and lies 11 meV per atom below the end members in this structure, from which the mixing energy is taken.", "The mixing energy takes the end members on the cell's own k-points, and would be 0.1 meV per atom with them on their usual meshes. In our tests on small cells of metals, the k-points left errors of up to 4 meV per atom in the mixing energy.", "The structure is the supercell's average, in BaAl2Ge2's symmetry, and the atoms lie up to 0.04 Å from its sites. A learned potential took the relaxation's first steps, and DFT finished it."]}, "run_times": {"this_property": ["r²SCAN single point, 4 runs (5 atoms): from 5 s (288 k-points, light settings) to 9 s (800 k-points) on 4 vCPUs (AMD EPYC), summing to 30 s.", "r²SCAN relaxation (5 atoms, 400 k-points, 4 steps): 12 s on 4 vCPUs (AMD EPYC).", "r²SCAN single point with band energies, 2 runs (5 atoms, 400 k-points): 6 s (bands at 17 k-points) and 11 s (bands at 172 k-points) on 4 vCPUs (AMD EPYC).", "r²SCAN single point with band energies (5 atoms, 400 k-points, bands at 545 k-points): 10 s on 16 vCPUs (AMD EPYC).", "The learned potential PET-MAD, first guess at the structure, which DFT may not use (5 atoms): 11 s on 4 vCPUs (Intel Xeon).", "r²SCAN single point, 6 runs (5 atoms): from 6 s (72 k-points, spin-polarised) to 24 s (960 k-points) on 4 vCPUs (AMD EPYC), summing to 81 s.", "r²SCAN single point (60 atoms, 80 k-points): 1.8 min on 16 vCPUs (AMD EPYC).", "r²SCAN relaxation, 2 runs (5 atoms, 5 steps): 15 s (400 k-points) and 19 s (800 k-points) on 4 vCPUs (AMD EPYC).", "r²SCAN relaxation (60 atoms, 36 k-points, 4 steps): 80 s on 16 vCPUs (AMD EPYC).", "r²SCAN single point with band energies (5 atoms, 400 k-points, bands at 184 k-points): 9 s on 4 vCPUs (AMD EPYC).", "The learned potential PET-MAD, relaxations of the shaken end members, with the choice of their supercell, 2 runs: 29 s (60 atoms) and 38 s (120 atoms) on 4 vCPUs (Intel Xeon).", "HSE06 single point with band energies, 2 runs (5 atoms, 147 k-points, bands at 6 k-points): 11 to 12 s each on 16 vCPUs (AMD EPYC).", "icet and the learned potential PET-MAD, search for a special quasirandom structure, and its relaxation to start DFT from (60 atoms): 26 s on 4 vCPUs (Intel Xeon).", "Together these used 79 vCPU-minutes.", "Its runs, timed or not, include those on its pure end members."]}}